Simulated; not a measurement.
{"formula": "Mg2(BO3)F", "space_group": "Pnma", "property": "point defect", "of": {"defect": "Cl on O's site", "site": ["O", "4c", 0.0285, 0.25, 0.8571]}, "method": {"name": "HSE06 supercell at one k-point, with the atoms held where r²SCAN left them after a search in PBEsol, and corrected for its size", "program": "VASP 6.6.1, with our DFT code for the band gap and the permittivities, and pydefect 0.10.1 for the correction"}, "notes": ["Charges from +1 to −1 were calculated, in a supercell of 112 atoms whose images lie 11.2 Å apart. There, at one mean-value k-point, away from Γ, VASP relaxed twelve defect structures with PBEsol, and then, with r²SCAN, the best at each charge that the defect held. A relaxation stops, often at its first step in the second functional, once it is predicted to gain under 4 meV more in the first or 8 meV in the second, and that gain is counted. One that runs out of steps may have up to 50 meV left. The size correction (after Kumagai and Oba) uses a static permittivity of 5.9 to 9.1 by axis. Of three sites it is on the one that is lowest at a charge of +1, by 0.25 and 0.42 eV in PBEsol. Its other charges were started only there, and on another site its levels may differ.", "Only the nearest neighbours are listed, so longer bonds may be left out.", "The remaining notes are on the crystal's structure and ground state.", "The gap in r²SCAN is typically 20 to 30% too narrow, by our tests."], "caution": "Some of these results are doubtful; see the notes after them.", "structure": {"cell": {"a": 9.328, "b": 3.091, "c": 9.41}, "sites": [["Mg", "4c", 0.1017, 0.25, 0.1813], ["Mg", "4c", 0.1345, 0.25, 0.57], ["B", "4c", 0.173, 0.25, 0.87], ["O", "4c", 0.0285, 0.25, 0.8571], ["O", "4c", 0.2387, 0.25, 0.0025], ["O", "4c", 0.2569, 0.25, 0.7483], ["F", "4c", 0.0081, 0.25, 0.39]], "relaxed_in": "r²SCAN", "starting_structure": "a measured one from the Crystallography Open Database"}, "values": {"host_band_gap_eV": 6.54, "stable_charges": [1, -1], "transition_levels": [{"charges": "+1/-1", "above_valence_band_eV": 4.76, "below_conduction_band_eV": 1.78}]}, "ground_state": {"method": "r²SCAN", "program": "our DFT code", "energy_above_hull_meV_per_atom": 4, "magnetic_order": "none"}, "notes_on_the_results": {"notes": ["VASP then ran HSE06 on three of the defect's structures and on the perfect cell, with the atoms held. Those are the states that were stable in r²SCAN or might become so, and the hybrid hasn't tested any other charge. The valence-band top is the perfect cell's highest level, moved by r²SCAN's step from its k-point to the true top, and the gap of 6.5 eV is HSE06's by our DFT code.", "As the Fermi level rises through the gap, the defect's charge goes from +1 to −1. (+1/−1) lies 4.76 eV above the valence-band top and 1.78 eV below the conduction-band bottom. It takes more than one electron at once (negative U), and there the charge 0 lies 0.34 eV higher.", "Counting from the valence-band top, the study from r²SCAN's energies, in the same gap, has (+1/−1) at 4.78 eV.", "At a charge of +1, it has 1 B at 1.83 Å and 2 Mg at 2.34 Å, where O had 1 B at 1.35 Å and 2 Mg at 2.00 Å, and lies 0.4 Å off the site. At a charge of −1, it has 1 B at 2.14 Å and 3 Mg at 2.23 to 2.77 Å, where O had 1 B at 1.35 Å and 2 Mg at 2.00 Å, and lies 0.4 Å off the site, and one B atom has moved 0.8 Å away from the defect's site.", "HSE06 often makes so wide a gap too narrow, by a few tenths of an eV or, in the widest, by over 2 eV, so levels may lie further from one edge or both than is given, and one just inside the true gap may be missed."], "on_the_method": {"known_error": "Twenty donors' levels were 0.13 eV from measured ones on average, but the eight deeper than 0.1 eV were 0.3 off and the worst 1.2."}}, "run_times": {"this_property": ["Our DFT code, r²SCAN single point (28 atoms, 32 k-points): 9 s on 4 vCPUs (AMD EPYC).", "Our DFT code, HSE06 single point with band energies (28 atoms, 24 k-points, bands at 2 k-points): 66 s on 16 vCPUs (AMD EPYC).", "Our DFT code, r²SCAN single point with band energies (28 atoms, 108 k-points, bands at 4 k-points): 21 s on 4 vCPUs (AMD EPYC).", "Our DFT code, r²SCAN DFPT Γ-point phonons, permittivity and Born charges with their ground state (28 atoms, 32 k-points, further k-points of its own for the field's response): 67 s on 16 vCPUs (AMD EPYC).", "pydefect, finite-size charge corrections, 13 runs: 2 to 3 s each on 4 vCPUs (AMD EPYC), summing to 34 s.", "Its runs, timed or not, include those on the perfect crystal, and the semilocal search for the defect's structures."]}}